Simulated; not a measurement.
{"formula": "Co2Ge3Te3", "space_group": "R-3", "property": "point defect", "of": {"defect": "Sb on Te's site", "site": ["Te", "18f", 0.0545, 0.601, 0.6014]}, "method": {"name": "HSE06 supercell at one k-point, with the atoms held where r²SCAN left them after a search in PBEsol, and corrected for its size", "program": "VASP 6.6.1, with our DFT code for the band gap and the permittivities, and pydefect 0.10.1 for the correction", "known_error": "Only two deep acceptors' levels were checked, which were 0.06 and 0.13 eV deeper than measured."}, "notes": ["This method can miss carriers that trap themselves on low-spin Co in its oxides, so it may miss one on Co here, and a shallow level may in truth be deep.", "Only the nearest neighbours are listed, so longer bonds may be left out.", "HSE06 may make the gap of a non-magnetic compound of Co far too wide, as it does pyrite's by over 1 eV, so levels may lie nearer one edge or both than is given."], "caution": "Some of these results are doubtful; see the notes after them.", "values": {"host_band_gap_eV": 1.1, "stable_charges": null, "transition_levels": [{"charges": "0/-1", "above_valence_band_eV": null, "below_conduction_band_eV": null}]}, "structure": {"cell": {"a": 12.328, "c": 15.104}, "sites": [["Co", "6c", 0, 0, 0.2444], ["Co", "18f", 0.0013, 0.499, 0.2472], ["Ge", "18f", 0.0052, 0.8407, 0.1609], ["Ge", "18f", 0.0509, 0.782, 0.4488], ["Te", "18f", 0.018, 0.1791, 0.3344], ["Te", "18f", 0.0545, 0.601, 0.6014]], "relaxed_in": "r²SCAN", "starting_structure": "a calculated one from the Materials Project"}, "ground_state": {"method": "r²SCAN", "program": "our DFT code", "energy_above_hull_meV_per_atom": 0, "magnetic_order": "none"}, "notes_on_the_results": {"notes": ["Charges from +1 to −1 were calculated, in a supercell of 64 atoms whose images lie 12.3 Å apart. There, at one mean-value k-point, away from Γ, VASP relaxed ten defect structures with PBEsol, and then, with r²SCAN, the best at each charge that the defect held. A relaxation stops, often at its first step in the second functional, once it is predicted to gain under 4 meV more in the first or 8 meV in the second, and that gain is counted. One that runs out of steps may have up to 50 meV left. The size correction (after Kumagai and Oba) uses a static permittivity of 30. Of two sites it is on the one that is lowest at a charge of −1, by 0.01 eV in PBEsol. Its other charges were started only there, and on another site its levels may differ.", "VASP then ran HSE06 on three of the defect's structures and on the perfect cell, with the atoms held. Those are the states that were stable in r²SCAN or might become so, and the hybrid hasn't tested any other charge. The valence-band top is the perfect cell's highest level, moved by r²SCAN's step from its k-point to the true top, and the gap of 1.1 eV is HSE06's by our DFT code. These values leave out spin–orbit coupling, which narrows the ground state's gap by 0.02 eV.", "In a hybrid, at least one of this crystal's defects came out stable throughout the gap with its spin spread over many atoms. So the host's own atoms probably take moments in any cell that has spin, which then lies far too low beside those that were run without it. No charge or level here is settled.", "As the Fermi level rises through the gap, the defect's charge seems to go from 0 to −1. (0/−1) came out shallow: no deeper state of its hole was found, and a hydrogen-like model with a calculated band mass of 0.23 free-electron masses binds it by under 0.01 eV. No positive state was found to be stable in the gap (though the crossing (+1/−1) lies only 0.02 eV inside the valence band).", "Counting from the valence-band top, the study from r²SCAN's energies, in the same gap, has (+1/−1) at 0.01 eV.", "At a charge of −1, it has 2 Co at 2.54 Å and 2 Ge at 2.71 to 2.83 Å, where Te had 2 Co at 2.53 Å and 2 Ge at 2.75 to 2.93 Å.", "The remaining notes are on the crystal's structure and ground state.", "Without spin–orbit coupling, a narrow gap in r²SCAN of a compound of Sb, Te, Hg or Tl can be too wide as well as too narrow."]}, "run_times": {"this_property": ["Our DFT code, HSE06 single point with band energies (32 atoms, 3×3×3 k-mesh, bands at 4 k-points): 8.6 min on 32 vCPUs (AMD EPYC).", "Our DFT code, HSE06 single point (32 atoms, 3×3×3 k-mesh): 4.8 min on 32 vCPUs (AMD EPYC).", "Our DFT code, r²SCAN single point with band energies (32 atoms, 32 k-points, bands at 4 k-points): 13 s on 16 vCPUs (AMD EPYC).", "Our DFT code, r²SCAN DFPT Γ-point phonons, permittivity and Born charges with their ground state (32 atoms, 54 k-points, further k-points of its own for the field's response): 16 min on 16 vCPUs (AMD EPYC).", "pydefect, finite-size charge corrections, 11 runs: 2 to 3 s each on 4 vCPUs (AMD EPYC), summing to 23 s.", "Its runs, timed or not, include those on the perfect crystal, and the semilocal search for the defect's structures."]}}